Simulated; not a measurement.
{"series": "Wet etching by water, with 3 further water molecules: MH₂–M′ in a ten-atom cage, as on a (100) face", "what_changes": "the elements", "about": "These values are gathered from the members' own records, and the series may have further members that aren't given here. A pair of members is compared in the methods that have both. The methods disagree on it if two put it in opposite orders, each by more than any stated margin, and it's otherwise too close to tell if one is within that margin. Signs are counted likewise. A percentage is null where the mean size is within the margin. Agreement between methods doesn't show that they're right.", "quantities": [{"quantity": "the free-energy barrier at 25 °C, in kJ/mol, as the largest rise from the separate reactants, their complex or an intermediate", "methods_and_checks": ["Each cluster is a free molecule, whose name gives the bond that breaks after a dash, or as atoms 1 and 2 of its SMILES, and one step's rate isn't a film's etch rate. The functionals' values are def2-TZVPD single points by PySCF 2.15.1, in SMD water unless another continuum is named, on B3LYP-D4's structures, which a learned potential proposed, and with B3LYP-D4's vibrations. Any CCSD(T) is Psi4 1.11's DLPNO, with MP2's correction to the basis limit and ωB97M-V's solvation. The separate reactants are the cluster alone, and the etchant with its waters, each at 1 mol/L but for water, which is pure. Every method's barrier is along the path whose top is the lowest found by ωB97M-V, though it may start from a minimum beside that path, and every method's highest free energy is on that same path, which needn't be the lowest by the other methods. These calculations missed their check against measurements. ωB97M-V's barriers are 13 kJ/mol (17%) off on average for molecules in water, and order 49 of 53 clearly different pairs rightly, but its differences are about as far off as the measured ones are large. Against films' etch rates it's 27 kJ/mol (30%) off for Si, Ge and their compounds, and 44 (54%) too low for metals' oxides. It orders only 24 of 35 clear pairs of films rightly, and wrongly makes nitride faster than silica in dilute HF, and Ge slower than Si in H₂O₂."], "members": [{"member": "SiH₂–Si on an edge of a ten-atom cage cut from silicon and capped with H, as on a (100) face", "note": "Direct. Its record lists a doubt.", "ωB97M-V": 121.6, "PBE0-D3(BJ)": 126.8, "r²SCAN-D4": 120.3, "LC-ωPBE-D3(BJ)": 144.1, "ωB97M-V in C-PCM": 133.6}, {"member": "SiH₂–Ge on an edge of a ten-atom cage cut from silicon and capped with H, as on a (100) face, with Si elsewhere", "note": "Direct. Its record lists a doubt.", "ωB97M-V": 97.5, "PBE0-D3(BJ)": 94.4, "r²SCAN-D4": 91.1, "LC-ωPBE-D3(BJ)": 111.5, "ωB97M-V in C-PCM": 111.5}, {"member": "GeH₂–Si on an edge of a ten-atom cage cut from silicon and capped with H, as on a (100) face, with Si elsewhere", "note": "Direct. Its record lists a doubt.", "ωB97M-V": 172.8, "PBE0-D3(BJ)": 177.4, "r²SCAN-D4": 177.6, "LC-ωPBE-D3(BJ)": 193.9, "ωB97M-V in C-PCM": 189.8}, {"member": "GeH₂–Ge on an edge of a ten-atom cage cut from germanium and capped with H, as on a (100) face", "note": "Direct. Its record lists a doubt.", "ωB97M-V": 164.6, "PBE0-D3(BJ)": 165.2, "r²SCAN-D4": 159.3, "LC-ωPBE-D3(BJ)": 189.1, "ωB97M-V in C-PCM": 174.3}], "agreement": {"margin": 4.0, "all methods": {"on_each_member's_sign": {"agree": 4, "disagree": 0}, "on_each_pair's_order": {"agree": 6, "disagree": 0}}, "PBE0-D3(BJ) against ωB97M-V": {"on_each_member's_sign": {"agree": 4, "disagree": 0}, "on_each_pair's_order": {"agree": 6, "disagree": 0}, "mean_difference": 1.82, "mean_absolute_difference_as_percent_of_the_mean_size": 2.4, "mean_absolute_difference_in_changes_between_members_as_percent_of_their_mean_size": 10.7}, "r²SCAN-D4 against ωB97M-V": {"on_each_member's_sign": {"agree": 4, "disagree": 0}, "on_each_pair's_order": {"agree": 6, "disagree": 0}, "mean_difference": -2.05, "mean_absolute_difference_as_percent_of_the_mean_size": 3.2, "mean_absolute_difference_in_changes_between_members_as_percent_of_their_mean_size": 14.0}, "LC-ωPBE-D3(BJ) against ωB97M-V": {"on_each_member's_sign": {"agree": 4, "disagree": 0}, "on_each_pair's_order": {"agree": 6, "disagree": 0}, "mean_difference": 20.5, "mean_absolute_difference_as_percent_of_the_mean_size": 14.8, "mean_absolute_difference_in_changes_between_members_as_percent_of_their_mean_size": 12.2}, "ωB97M-V in C-PCM against ωB97M-V": {"on_each_member's_sign": {"agree": 4, "disagree": 0}, "on_each_pair's_order": {"agree": 6, "disagree": 0}, "mean_difference": 13.2, "mean_absolute_difference_as_percent_of_the_mean_size": 9.5, "mean_absolute_difference_in_changes_between_members_as_percent_of_their_mean_size": 8.9}}}, {"quantity": "the path's highest free energy above the separate reactants at 25 °C, in kJ/mol", "methods_and_checks": ["Each cluster is a free molecule, whose name gives the bond that breaks after a dash, or as atoms 1 and 2 of its SMILES, and one step's rate isn't a film's etch rate. The functionals' values are def2-TZVPD single points by PySCF 2.15.1, in SMD water unless another continuum is named, on B3LYP-D4's structures, which a learned potential proposed, and with B3LYP-D4's vibrations. Any CCSD(T) is Psi4 1.11's DLPNO, with MP2's correction to the basis limit and ωB97M-V's solvation. The separate reactants are the cluster alone, and the etchant with its waters, each at 1 mol/L but for water, which is pure. Every method's barrier is along the path whose top is the lowest found by ωB97M-V, though it may start from a minimum beside that path, and every method's highest free energy is on that same path, which needn't be the lowest by the other methods. These calculations missed their check against measurements. ωB97M-V's barriers are 13 kJ/mol (17%) off on average for molecules in water, and order 49 of 53 clearly different pairs rightly, but its differences are about as far off as the measured ones are large. Against films' etch rates it's 27 kJ/mol (30%) off for Si, Ge and their compounds, and 44 (54%) too low for metals' oxides. It orders only 24 of 35 clear pairs of films rightly, and wrongly makes nitride faster than silica in dilute HF, and Ge slower than Si in H₂O₂."], "members": [{"member": "SiH₂–Si on an edge of a ten-atom cage cut from silicon and capped with H, as on a (100) face", "ωB97M-V": 121.6, "PBE0-D3(BJ)": 126.8, "r²SCAN-D4": 120.3, "LC-ωPBE-D3(BJ)": 144.1, "ωB97M-V in C-PCM": 133.6}, {"member": "SiH₂–Ge on an edge of a ten-atom cage cut from silicon and capped with H, as on a (100) face, with Si elsewhere", "ωB97M-V": 97.5, "PBE0-D3(BJ)": 94.4, "r²SCAN-D4": 91.1, "LC-ωPBE-D3(BJ)": 111.5, "ωB97M-V in C-PCM": 111.5}, {"member": "GeH₂–Si on an edge of a ten-atom cage cut from silicon and capped with H, as on a (100) face, with Si elsewhere", "ωB97M-V": 172.8, "PBE0-D3(BJ)": 177.4, "r²SCAN-D4": 177.6, "LC-ωPBE-D3(BJ)": 193.9, "ωB97M-V in C-PCM": 189.8}, {"member": "GeH₂–Ge on an edge of a ten-atom cage cut from germanium and capped with H, as on a (100) face", "ωB97M-V": 164.6, "PBE0-D3(BJ)": 165.2, "r²SCAN-D4": 159.3, "LC-ωPBE-D3(BJ)": 189.1, "ωB97M-V in C-PCM": 174.3}], "agreement": {"margin": 4.0, "all methods": {"on_each_member's_sign": {"agree": 4, "disagree": 0}, "on_each_pair's_order": {"agree": 6, "disagree": 0}}, "PBE0-D3(BJ) against ωB97M-V": {"on_each_member's_sign": {"agree": 4, "disagree": 0}, "on_each_pair's_order": {"agree": 6, "disagree": 0}, "mean_difference": 1.82, "mean_absolute_difference_as_percent_of_the_mean_size": 2.4, "mean_absolute_difference_in_changes_between_members_as_percent_of_their_mean_size": 10.7}, "r²SCAN-D4 against ωB97M-V": {"on_each_member's_sign": {"agree": 4, "disagree": 0}, "on_each_pair's_order": {"agree": 6, "disagree": 0}, "mean_difference": -2.05, "mean_absolute_difference_as_percent_of_the_mean_size": 3.2, "mean_absolute_difference_in_changes_between_members_as_percent_of_their_mean_size": 14.0}, "LC-ωPBE-D3(BJ) against ωB97M-V": {"on_each_member's_sign": {"agree": 4, "disagree": 0}, "on_each_pair's_order": {"agree": 6, "disagree": 0}, "mean_difference": 20.5, "mean_absolute_difference_as_percent_of_the_mean_size": 14.8, "mean_absolute_difference_in_changes_between_members_as_percent_of_their_mean_size": 12.2}, "ωB97M-V in C-PCM against ωB97M-V": {"on_each_member's_sign": {"agree": 4, "disagree": 0}, "on_each_pair's_order": {"agree": 6, "disagree": 0}, "mean_difference": 13.2, "mean_absolute_difference_as_percent_of_the_mean_size": 9.5, "mean_absolute_difference_in_changes_between_members_as_percent_of_their_mean_size": 8.9}}}, {"quantity": "the free energy of the whole reaction with the neutral reagent, between separate molecules with no explicit water at 25 °C, in kJ/mol", "methods_and_checks": ["Each cluster is a free molecule, whose name gives the bond that breaks after a dash, or as atoms 1 and 2 of its SMILES, and one step's rate isn't a film's etch rate. The functionals' values are def2-TZVPD single points by PySCF 2.15.1, in SMD water unless another continuum is named, on B3LYP-D4's structures, which a learned potential proposed, and with B3LYP-D4's vibrations. Any CCSD(T) is Psi4 1.11's DLPNO, with MP2's correction to the basis limit and ωB97M-V's solvation. The separate reactants are the cluster alone, and the etchant with its waters, each at 1 mol/L but for water, which is pure.", "Against eight measured equilibria, ωB97M-V's net reactions are 28 kJ/mol (109%) too favourable for the four in which HF replaces a borate's OH, and 6 (47%) off on average for the rest."], "members": [{"member": "SiH₂–Si on an edge of a ten-atom cage cut from silicon and capped with H, as on a (100) face", "ωB97M-V": -30.1, "PBE0-D3(BJ)": -11.1, "r²SCAN-D4": -24.7, "LC-ωPBE-D3(BJ)": -14.2, "CCSD(T)": -21.5, "ωB97M-V in C-PCM": -32.1}, {"member": "SiH₂–Ge on an edge of a ten-atom cage cut from silicon and capped with H, as on a (100) face, with Si elsewhere", "ωB97M-V": -14.4, "PBE0-D3(BJ)": 1.1, "r²SCAN-D4": -9.9, "LC-ωPBE-D3(BJ)": -4.4, "ωB97M-V in C-PCM": -13.9}, {"member": "GeH₂–Si on an edge of a ten-atom cage cut from silicon and capped with H, as on a (100) face, with Si elsewhere", "ωB97M-V": 42.4, "PBE0-D3(BJ)": 55.9, "r²SCAN-D4": 46.6, "LC-ωPBE-D3(BJ)": 52.1, "ωB97M-V in C-PCM": 48.5}, {"member": "GeH₂–Ge on an edge of a ten-atom cage cut from germanium and capped with H, as on a (100) face", "ωB97M-V": 48.0, "PBE0-D3(BJ)": 59.1, "r²SCAN-D4": 50.4, "LC-ωPBE-D3(BJ)": 52.6, "ωB97M-V in C-PCM": 55.0}], "agreement": {"margin": 4.0, "all methods": {"on_each_member's_sign": {"agree": 3, "disagree": 0, "too_close_to_tell": 1}, "on_each_pair's_order": {"agree": 5, "disagree": 0, "too_close_to_tell": 1}}, "PBE0-D3(BJ) against ωB97M-V": {"on_each_member's_sign": {"agree": 3, "disagree": 0, "too_close_to_tell": 1}, "on_each_pair's_order": {"agree": 5, "disagree": 0, "too_close_to_tell": 1}, "mean_difference": 14.8, "mean_absolute_difference_as_percent_of_the_mean_size": 43.8, "mean_absolute_difference_in_changes_between_members_as_percent_of_their_mean_size": 8.8}, "r²SCAN-D4 against ωB97M-V": {"on_each_member's_sign": {"agree": 4, "disagree": 0}, "on_each_pair's_order": {"agree": 5, "disagree": 0, "too_close_to_tell": 1}, "mean_difference": 4.13, "mean_absolute_difference_as_percent_of_the_mean_size": 12.2, "mean_absolute_difference_in_changes_between_members_as_percent_of_their_mean_size": 3.2}, "LC-ωPBE-D3(BJ) against ωB97M-V": {"on_each_member's_sign": {"agree": 4, "disagree": 0}, "on_each_pair's_order": {"agree": 5, "disagree": 0, "too_close_to_tell": 1}, "mean_difference": 10.1, "mean_absolute_difference_as_percent_of_the_mean_size": 29.8, "mean_absolute_difference_in_changes_between_members_as_percent_of_their_mean_size": 11.7}, "ωB97M-V in C-PCM against ωB97M-V": {"on_each_member's_sign": {"agree": 4, "disagree": 0}, "on_each_pair's_order": {"agree": 6, "disagree": 0}, "mean_difference": 2.9, "mean_absolute_difference_as_percent_of_the_mean_size": 11.6, "mean_absolute_difference_in_changes_between_members_as_percent_of_their_mean_size": 11.2}}}]}